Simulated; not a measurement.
{"material": "amorphous Ag₁₂Te₈₈", "family": "selector and phase-change alloys", "design": {"base": "Te", "second": "Ag", "second_percent": 12, "third": null, "third_percent": 0, "fourth": null, "fourth_percent": 0}, "nominal_atomic_percent": {"Ag": 12.0, "Te": 88.0}, "method": "One cell of this glass, which learned potentials quenched from the melt and DFT then relaxed. One cell's values scatter about the glass's. The melts were cooled under a load, which was chosen to bring six trial glasses near their measured densities. So fast a quench leaves more disorder than a real glass has, and the composition may really crystallise or unmix. VASP then calculated the cells in r²SCAN+rVV10 at one k-point, without spin. A cell counts as relaxed if no force is over 0.15 eV/Å. A learned potential proposes how the ions follow a strain or a field, and directions in which it slides are pinned. That can leave one cell's modulus a fifth too high. The moduli are Voigt's averages, an upper bound. Neighbours are counted within 0.4 Å of the sum of their covalent radii but not across four-membered rings, and their means are over the atoms. The mean bond length averages each kind of bond's median. The formation energy is from the elements' crystals and molecules, whose runs had their own cutoff and k-meshes, with no correction. The electrons' responses are plain r²SCAN's. The spectrum is of independent electrons on a finer mesh, with the empty bands raised by HSE06's shift. Tauc's line is fitted where α is 100,000 to 400,000 per cm. The index is at 1550 nm, from that spectrum alone. The index leaves out the defects' absorption, below the Tauc gap or under 0.25 eV in r²SCAN. A nearly gapless cell's index can be a fifth from the others'.", "check_against_measurements": {"summary": "Against measurements on chalcogenide films and glasses, this method's mean error, and its root-mean-square error in a change, were: density 3% low and 4% (32 cases, and 1 with no value); Young's modulus 14% low and 20% (32 cases); index 7% high and 11% (18 cases); dielectric constant κ 4% high and 24% (8 cases, and 2 with no value); Tauc gap 22% low and 29% (27 cases). Over amorphous materials of all sorts, they were 1% high and 2% for 50 bond lengths, and 1% high and 13% for 53 coordination numbers. Between like materials the Tauc gap did no better than predicting no change. There were too few cases to judge dielectric constant κ. No formation energy or thermal conductivity was compared.", "properties": {"density": {"bar": "met", "least_change_taken_as_resolved": "10%"}, "Young's modulus": {"bar": "missed, with an error in a change of 20%, against a bar of 13% and 44% for predicting no change", "least_change_taken_as_resolved": "22%"}, "refractive index": {"bar": "missed, with an error in a change of 11%, against a bar of 3.5% and 22% for predicting no change", "least_change_taken_as_resolved": "13%"}, "mean bond length": {"bar": "missed, with an error in a change of 2.7% among films, against a bar of 2% and 22% for predicting no change", "least_change_taken_as_resolved": "4%"}, "mean coordination number": {"bar": "missed, with an error in a change of 13% (15% among films), against a bar of 10% and 69% for predicting no change", "least_change_taken_as_resolved": "17%"}}, "failed": {"Tauc gap, between like materials": "an error in a change of 29%, against a bar of 9% and 24% for predicting no change"}}, "atoms_in_the_cell": {"Ag": 12, "Te": 88}, "density_g_per_cm3": 6.302, "youngs_modulus_gpa": 25.626, "mean_coordination": 2.94, "mean_bond_length_angstrom": 2.875, "formation_energy_ev_per_atom": 0.095, "refractive_index": 5.2, "bulk_modulus_gpa": 21.185, "shear_modulus_gpa": 9.868, "hse06_gap_between_levels_at_gamma_ev": 0.253, "failures": ["It gave no response to a field. Its gap in r²SCAN is under 0.25 eV, which is too narrow for a finite field."], "structure_from_the_learned_potential": {"cubic_cell_side_angstrom": 14.656, "positions_angstrom": {"Ag": [[4.014, 6.605, 6.695], [11.286, 11.073, 5.225], [13.499, 5.994, 8.982], [0.81, 2.396, 13.713], [13.981, 0.132, 5.471], [5.419, 3.919, 12.279], [4.111, 0.86, 8.647], [5.53, 4.79, 0.336], [13.081, 7.557, 4.931], [8.867, 12.281, 8.124], [12.7, 7.72, 0.877], [3.191, 12.504, 4.556]], "Te": [[1.06, 7.641, 3.658], [0.034, 13.968, 8.253], [8.717, 0.14, 1.664], [11.36, 0.503, 6.435], [5.105, 10.965, 6.26], [9.363, 7.194, 10.276], [0.72, 8.534, 0.979], [5.004, 10.149, 12.686], [12.056, 8.199, 9.739], [2.118, 4.692, 0.229], [7.986, 2.822, 12.372], [10.059, 4.01, 1.073], [1.895, 14.008, 1.379], [0.333, 9.861, 9.446], [4.123, 10.69, 2.037], [6.598, 3.252, 8.305], [8.756, 9.763, 11.024], [7.245, 11.413, 4.394], [8.286, 8.666, 6.343], [0.38, 6.646, 6.722], [3.642, 5.959, 12.992], [3.532, 2.368, 10.904], [3.49, 1.451, 2.403], [12.643, 13.254, 3.453], [12.972, 7.971, 12.516], [12.878, 4.982, 1.478], [11.895, 4.377, 11.535], [11.366, 1.778, 12.394], [0.421, 1.932, 9.528], [7.301, 2.956, 1.622], [7.531, 8.214, 1.993], [8.766, 14.4, 10.005], [1.396, 8.327, 11.635], [4.421, 12.59, 14.635], [1.122, 5.519, 10.471], [4.732, 8.15, 10.598], [4.269, 8.43, 0.247], [9.703, 5.621, 13.454], [11.821, 11.483, 14.391], [7.187, 10.19, 8.642], [11.018, 8.662, 6.848], [1.015, 4.685, 3.302], [4.99, 1.806, 14.573], [2.718, 13.197, 7.716], [6.213, 14.081, 7.508], [0.06, 1.536, 1.668], [2.823, 0.578, 12.954], [11.843, 14.502, 9.13], [10.672, 8.882, 13.849], [9.625, 7.317, 3.524], [7.411, 13.405, 13.766], [1.04, 10.669, 4.645], [9.971, 13.298, 12.309], [12.526, 3.49, 8.203], [5.584, 13.474, 3.307], [3.297, 4.962, 8.793], [14.258, 11.132, 2.252], [7.225, 6.943, 14.053], [9.446, 13.125, 5.608], [11.534, 11.738, 9.079], [4.778, 8.512, 4.878], [2.017, 0.464, 5.0], [6.085, 0.887, 5.166], [11.957, 4.964, 4.32], [12.38, 0.211, 1.113], [3.523, 4.397, 4.559], [14.268, 4.881, 13.386], [9.07, 3.705, 9.694], [11.727, 9.202, 3.109], [10.367, 1.759, 3.525], [6.406, 0.857, 11.08], [8.697, 2.542, 5.712], [2.05, 8.776, 7.477], [3.048, 11.7, 10.085], [5.719, 12.363, 10.443], [13.513, 11.364, 6.981], [14.063, 3.588, 5.66], [7.028, 4.571, 4.329], [7.858, 10.869, 0.262], [10.232, 4.811, 7.117], [9.561, 11.982, 2.185], [13.559, 11.674, 12.219], [4.831, 6.118, 2.745], [6.806, 5.776, 7.04], [1.268, 10.84, 13.291], [6.605, 6.189, 10.895], [13.975, 0.838, 11.966], [2.438, 2.586, 7.036]]}}, "structure_relaxed_by_dft": {"cubic_cell_side_angstrom": 14.888, "positions_angstrom": {"Ag": [[4.039, 6.759, 7.058], [11.311, 11.266, 5.632], [13.814, 5.968, 9.128], [0.854, 2.274, 13.701], [14.081, 0.706, 5.287], [5.705, 4.046, 12.089], [4.291, 1.337, 8.348], [5.792, 4.884, 0.131], [13.307, 7.816, 5.087], [9.373, 11.979, 8.097], [12.745, 7.729, 1.125], [3.109, 12.982, 4.761]], "Te": [[1.025, 7.729, 3.563], [14.755, 14.46, 7.886], [8.839, 14.542, 1.382], [11.313, 0.598, 6.402], [4.878, 10.989, 6.465], [9.637, 7.062, 10.402], [0.531, 8.626, 1.035], [5.037, 10.344, 13.024], [12.333, 8.144, 10.035], [2.231, 4.343, 0.161], [8.288, 2.934, 12.497], [10.098, 3.999, 1.094], [2.14, 14.108, 1.294], [0.289, 10.082, 9.601], [4.055, 10.46, 2.302], [6.651, 3.374, 8.706], [8.96, 9.706, 10.96], [7.007, 11.618, 4.6], [8.564, 8.731, 6.361], [0.333, 6.907, 6.882], [3.755, 5.72, 13.28], [3.722, 2.279, 11.035], [3.63, 1.435, 2.343], [12.852, 13.634, 3.543], [13.224, 7.977, 12.748], [12.987, 4.972, 1.476], [12.118, 4.241, 11.691], [11.823, 1.661, 12.568], [0.419, 2.18, 9.351], [7.324, 3.221, 1.678], [7.674, 8.164, 2.121], [8.737, 14.059, 10.177], [1.513, 8.868, 11.832], [4.782, 12.611, 0.731], [1.167, 5.729, 10.79], [4.396, 8.388, 11.089], [4.321, 8.487, 0.293], [9.89, 5.672, 13.617], [12.088, 11.556, 14.759], [7.39, 10.159, 8.656], [11.284, 8.747, 7.05], [0.914, 4.821, 3.26], [5.211, 1.354, 14.753], [2.754, 13.8, 7.706], [6.011, 14.078, 7.95], [0.133, 1.432, 1.454], [3.037, 0.549, 13.186], [11.931, 14.831, 9.134], [10.974, 8.98, 14.044], [9.902, 7.534, 3.718], [7.937, 13.351, 13.926], [1.08, 11.076, 4.752], [10.261, 13.112, 12.366], [12.725, 3.541, 8.201], [5.561, 13.888, 3.61], [3.333, 5.095, 9.126], [14.399, 11.416, 2.442], [7.396, 7.065, 13.973], [9.465, 13.372, 5.724], [11.898, 12.062, 9.284], [4.824, 8.51, 5.139], [1.998, 0.801, 4.908], [5.984, 0.943, 5.712], [12.082, 5.229, 4.355], [12.581, 0.218, 1.198], [3.471, 4.603, 4.547], [14.59, 4.867, 13.667], [9.397, 3.667, 9.846], [12.008, 9.499, 3.268], [10.408, 1.827, 3.551], [6.727, 0.985, 11.186], [8.807, 2.766, 5.637], [2.068, 8.94, 7.669], [2.809, 12.684, 10.259], [5.57, 12.742, 10.677], [13.864, 11.675, 6.904], [14.13, 3.612, 5.594], [6.982, 4.657, 4.178], [8.208, 10.478, 0.524], [10.335, 4.887, 7.023], [9.451, 11.979, 2.564], [13.863, 12.063, 12.702], [4.704, 6.201, 2.562], [6.689, 5.774, 7.227], [1.528, 11.375, 13.442], [6.734, 6.543, 11.201], [14.379, 0.819, 11.815], [2.422, 2.938, 7.125]]}}, "run_times": ["melt and quench on the learned potential PET-MAD-S 1.6 (with VASP's single points, to correct its pressure), 6 runs (100 atoms): 3,008 to 6,218 s each on 4 vCPUs (AMD EPYC, Intel Xeon).", "r²SCAN+rVV10 relaxation in VASP, 6 runs (100 atoms): 990 to 3,368 s each on 16 vCPUs (AMD EPYC, Intel Xeon).", "a step, with no result, 4 runs: 112 to 160 s each on 16 vCPUs (AMD EPYC, Intel Xeon).", "r²SCAN+rVV10 elastic constants in VASP, 5 runs (100 atoms): 1,207 to 3,650 s each on 16 vCPUs (AMD EPYC, Intel Xeon).", "HSE06 levels in VASP, 4 runs (100 atoms): 255 to 461 s each on 16 vCPUs (AMD EPYC, Intel Xeon).", "r²SCAN optical spectrum in VASP, 4 runs (100 atoms): 806 to 1,224 s each on 16 vCPUs (AMD EPYC).", "r²SCAN+rVV10 elastic constants in VASP, with no result: 443 s on 16 vCPUs (AMD EPYC)."]}